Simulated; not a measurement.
{"formula": "Mg3Fe4V6O24", "space_group": "P-1", "property": "band gap and magnetic moments under pressure", "method": {"name": "r²SCAN+U (U = 2.5 eV on Fe and 1 eV on V), from cells of slightly less and more volume with the shape and atoms relaxed, at 0 K", "program": "dft", "known_error": "In our tests of r²SCAN on nine mostly stiff crystals without moments, the gap's dE/d ln V was on average 1.0 eV from the measured one and its dE/dP 7 meV per GPa, though a soft crystal's error per GPa can be many times that, and those tests say nothing of a magnet's slopes."}, "notes": ["The remaining notes are on the crystal's structure and ground state.", "In our tests on oxides, the gap in r²SCAN with a U missed measured ones by 0.5 eV on average, and was about as often too wide as too narrow.", "r²SCAN+U can choose the wrong magnetic order, or give one to a crystal that really has none."], "caution": "Some of these results are doubtful; see the notes after them.", "structure": {"cell": {"a": 6.657, "b": 8.053, "c": 9.738, "alpha": 105.12, "beta": 106.13, "gamma": 101.99}, "sites": [["Mg", "1a", 0, 0, 0], ["Mg", "2i", 0.2784, 0.7967, 0.2902], ["Fe", "2i", 0.0495, 0.7133, 0.5168], ["Fe", "2i", 0.3804, 0.4552, 0.1107], ["V", "2i", 0.0997, 0.5916, 0.8322], ["V", "2i", 0.225, 0.1559, 0.7739], ["V", "2i", 0.3953, 0.2271, 0.3707], ["O", "2i", 0.0123, 0.2142, 0.6666], ["O", "2i", 0.0692, 0.5518, 0.6421], ["O", "2i", 0.1194, 0.8017, 0.9141], ["O", "2i", 0.1313, 0.5357, 0.1527], ["O", "2i", 0.1866, 0.9384, 0.6922], ["O", "2i", 0.219, 0.1997, 0.9583], ["O", "2i", 0.2325, 0.2796, 0.4689], ["O", "2i", 0.2584, 0.0184, 0.2349], ["O", "2i", 0.332, 0.5361, 0.9225], ["O", "2i", 0.3589, 0.7692, 0.4995], ["O", "2i", 0.4425, 0.3753, 0.2789], ["O", "2i", 0.473, 0.2684, 0.7719]], "relaxed_in": "r²SCAN+U (U = 2.5 eV on Fe and 1 eV on V)", "starting_structure": "a calculated one from the Materials Project"}, "values": {"gap_slope_with_pressure_meV_per_GPa": 10.5, "gap_slope_with_log_volume_eV": -0.99, "least_direct_gap_slope_with_log_volume_eV": -1.04, "log_moment_slope_with_log_volume": 0.05, "hydrostatic_bulk_modulus_GPa": 93.8}, "ground_state": {"method": "r²SCAN+U", "program": "dft", "energy_above_hull_meV_per_atom": 2, "band_gap_eV": 2.67, "magnetic_order": "antiferromagnetic"}, "notes_on_the_results": {"notes": ["With 2% less and more volume (steps of 0.02 in ln V), and the shape and atoms relaxed, in the same magnetic order, the pressure changes by +1.94 and −1.81 GPa, which is a bulk modulus of 93.8 GPa. Each 1% of volume changes a by 0.20%, b by 0.35% and c by 0.35%, and the angles too.", "The r²SCAN+U gap changes by +17 meV when squeezed and by −22 meV when stretched, so dE/d ln V is −0.99 eV and dE/dP is 10.5 meV per GPa.", "The least direct gap changes by +18 meV when squeezed and by −24 meV when stretched, so its dE/d ln V is −1.04 eV and its dE/dP is 11.1 meV per GPa.", "The integral of the spin density's size, which is 0.52 μB per atom, changes by −0.09% when squeezed and by +0.11% when stretched, so d ln m/d ln V is 0.05.", "A slope of under 1 eV in the volume is within the method's error, so even its sign is unsure."]}, "run_times": {"this_property": ["r²SCAN+U relaxation in a fixed cell, 9 runs (37 atoms, 96 k-points, spin-polarised): from 3.2 min (2 steps) to 8.1 min (5 steps) on 16 vCPUs (AMD EPYC), summing to 53 min.", "r²SCAN+U single point with band energies, 3 runs (37 atoms, 96 k-points, spin-polarised): from 1.9 min (bands at 55 k-points) to 2.6 min (bands at 82 k-points) on 16 vCPUs (AMD EPYC), summing to 7.2 min.", "Together these used 16 vCPU-hours."]}}